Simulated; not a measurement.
{"formula": "CsMg4Mn6O15", "space_group": "Im-3m", "property": "plasma frequency and Fermi velocity", "method": {"name": "r²SCAN+U (U = 1.7 eV on Mn)", "program": "The DFT code and BoltzTraP2 26.3.1", "known_error": "In our tests on 28 metals, its plasma frequencies missed the measured ones by 13% in the median and were mostly too high, most of all in the magnets Fe and FeSn, at 1.7 and 2.6 times the measured."}, "notes": ["These figures depend on the U, and this method can leave a real Mott insulator metallic.", "These are the figures of the magnetic order that is given, and can change much with that order.", "The remaining notes are on the crystal's structure and ground state.", "r²SCAN+U can choose the wrong magnetic order, or give one to a crystal that really has none."], "caution": "Some of these results are doubtful; see the notes after them.", "structure": {"cell": {"a": 8.319}, "sites": [["Cs", "2a", 0, 0, 0], ["Mg", "8c", 0.25, 0.25, 0.25], ["Mn", "12d", 0.25, 0, 0.5], ["O", "6b", 0, 0.5, 0.5], ["O", "24h", 0, 0.2707, 0.2707]], "relaxed_in": "r²SCAN+U (U = 1.7 eV on Mn)", "starting_structure": "a calculated one from the Materials Cloud three-dimensional crystals database, as copied in the data set Massive Atomic Diversity"}, "values": {"plasma_frequency_eV": null, "rms_fermi_velocity_1e5_m_per_s": null, "resistivity_times_mean_free_path_1e-16_ohm_m2": null, "spin_polarisation_of_current_percent": null}, "ground_state": {"method": "r²SCAN+U", "program": "dft", "energy_above_hull_meV_per_atom": 0, "magnetic_order": "ferromagnetic"}, "notes_on_the_results": {"notes": ["The sums over the Fermi surface are at 300 K, without spin–orbit coupling. The plasma frequency is Drude's, unscreened. All electrons are taken to have one mean free path λ, which isn't calculated. Correlations that make electrons heavier are left out. The figures below failed a check, so they are only a guide, and aren't given as values.", "The plasma frequency is 2.04 eV in all directions. The root-mean-square velocity is 5.31 × 10⁵ m/s.", "The resistivity times λ is 68.2 × 10⁻¹⁶ Ω m² in all directions.", "The mean plasma frequency is 2.04 eV for the majority spin and 0.00 eV for the minority spin, which add in squares. In these sums the two spins have 0.06 and 0.00 states per eV and atom. With one relaxation time, the current's spin polarisation is 100%, in favour of the majority spin.", "These figures aren't quite converged: between the two densest k-meshes that were used, the plasma frequency differs by 6%.", "These figures fail our check of the slopes at some points, where the interpolated ones are about 13% too shallow.", "The remaining notes are on the crystal's structure and ground state.", "The crystal comes out as a metal with its U, which suits insulators: a U favours moments, and an order of charges or orbitals that would open a gap can be missed."]}, "run_times": {"this_property": ["r²SCAN+U single point with band energies, 50 runs (26 atoms, 6×6×6 k-mesh, spin-polarised): from 15 s (bands at 20 k-points) to 2.1 min (bands at 364 k-points) on 16 vCPUs (AMD EPYC), summing to 56 min.", "BoltzTraP2, band interpolation and Boltzmann transport, 6 runs (26 atoms, 6 bands): from 4 s (195 irreducible k-points) to 30 s (1,240 irreducible k-points) on 4 vCPUs (AMD EPYC), summing to 58 s.", "BoltzTraP2, band interpolation and Boltzmann transport, 2 runs (26 atoms, 6 bands): 2.6 min (3,276 irreducible k-points) and 17 min (8,924 irreducible k-points) on 32 vCPUs.", "Together these used 25 vCPU-hours."]}}